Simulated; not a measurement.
{"formula": "Cu2CdGeS4", "space_group": "Pmn2_1", "property": "point defect", "of": {"defect": "Cd vacancy"}, "method": {"name": "r²SCAN supercell at one k-point, searched from several starting structures in PBEsol, corrected for its size, and set against HSE06's band edges", "program": "VASP 6.6.1, with our DFT code for the band edges and the permittivity, and pydefect 0.10.1 for the correction", "known_error": "This sort of defect wasn't checked systematically, but donors' levels deeper than 0.1 eV were 0.4 eV from measured ones on average, and anion vacancies' 0.6 eV; formation energies were 0.5 eV off for Schottky and Frenkel pairs, nearly all in halides, and a like calculation of neutral oxygen vacancies was 0.8 eV off."}, "notes": ["Charges from +2 to −2 were calculated, in a supercell of 64 atoms whose images lie 11.9 Å apart. There, at one mean-value k-point, away from Γ, VASP relaxed 22 defect structures with PBEsol, and then, with r²SCAN, the best at each charge that the defect held. A relaxation stops, often at its first step in the second functional, once it is predicted to gain under 4 meV more in the first or 8 meV in the second, and that gain is counted. One that runs out of steps may have up to 50 meV left. The size correction (after Kumagai and Oba) uses a static permittivity of 9.8 to 10.7 by axis.", "At a charge of 0 or above, the vacancy's holes can bond the anions around it in many ways. So further starting structures brought those anions together, or moved one towards the empty site. The most promising new structures, if any, were also relaxed in r²SCAN, and count where it finds them clearly lower. A still lower one isn't ruled out.", "Only the nearest neighbours are listed, so longer bonds may be left out.", "The remaining notes are on the crystal's structure and ground state.", "r²SCAN puts Cu's and Ag's filled d levels too high, so such a compound's gap is typically 0.6 to 1.1 eV too narrow, and can close."], "caution": "Some of these results are doubtful; see the notes after them.", "structure": {"cell": {"a": 7.698, "b": 6.536, "c": 6.293}, "sites": [["Cu", "4b", 0.2494, 0.172, 0], ["Cd", "2a", 0, 0.3423, 0.498], ["Ge", "2a", 0, 0.6776, 0.9958], ["S", "2a", 0, 0.3451, 0.9027], ["S", "2a", 0, 0.7047, 0.3523], ["S", "4b", 0.2304, 0.8449, 0.863]], "relaxed_in": "r²SCAN", "starting_structure": "a measured one from the Crystallography Open Database"}, "values": {"host_band_gap_eV": 1.67, "stable_charges": [-1, -2], "further_charges_may_be_stable": true, "transition_levels": [{"charges": "-1/-2", "above_valence_band_eV": null, "below_conduction_band_eV": null}], "formation_energy_with_fermi_level_at_valence_band_top_eV": {"0": 2.29, "-1": null, "-2": 2.6}, "formation_energy_with_fermi_level_in_mid_gap_eV": 0.93, "growth_for_these_energies": {"favours_the_defect": "most", "chemical_potentials_from_elements_at_0_K_eV": {"Cd": -1.15}, "in_equilibrium_with": ["solid CdS from the Materials Project", "solid Cd₂GeS₄ (structure by analogy)", "solid Cu₅Ge₂S₇ (structure by analogy)"]}, "opposite_growth": {"chemical_potentials_from_elements_at_0_K_eV": {"Cd": -0.85}, "in_equilibrium_with": ["elemental Ge", "solid CdS from the Materials Project", "solid Cu₅Ge₂S₇ (structure by analogy)"], "adds_to_formation_energy_eV": 0.3}}, "ground_state": {"method": "r²SCAN", "program": "our DFT code", "energy_above_hull_meV_per_atom": 0, "magnetic_order": "none"}, "notes_on_the_results": {"notes": ["Aligned by the mean electrostatic potential, HSE06's valence-band top lies 0.69 eV below r²SCAN's, and its conduction-band bottom 0.16 eV above r²SCAN's, whose gap is 0.83 eV with the supercell's settings. Unless it is said below, a deep level stays put while those edges move, so its depth changes by that edge's shift.", "The level (−1/−2) isn't settled: at a charge of −1, no state was found that holds its hole, but with a calculated band mass of 0.68 free-electron masses that would be bound too tightly for a hydrogen-like model. Whatever that state's energy, the charges 0 and −2 cross 0.16 eV above the valence-band top and 1.52 eV below the conduction-band bottom.", "At a charge of −2, its 4 nearest S (at first 2.55 Å away) move about 0.15 Å inwards. At a charge of 0, one S atom nearby moves 1.0 Å towards the site, and then has 1 S at 2.14 Å, 1 Cu at 2.26 Å and 1 Ge at 2.40 Å, while one other S atom moves 1.0 Å towards the site.", "These further numbers aren't settled. With a calculated band mass of 0.68 free-electron masses, a hydrogen-like model would bind the hole at a charge of −1 by roughly 0.35 eV, though it doesn't hold for so tight an orbit.", "With the Fermi level at the conduction-band bottom, Cu on Cd's site and a distant vacancy of Cu together cost 0.6 eV less, so there this vacancy may turn into such a pair. Whether a charge more positive than −1 is stable isn't known, since that turns on an energy that this method can't give.", "These numbers aren't settled, and are only for information. With the Fermi level at the valence-band top, the formation energy came out at 2.35 eV or less at a charge of −1. A bound isn't a run's energy, but that of the next charge with a weakly bound carrier added.", "With the Fermi level less than 0.37 eV below the conduction-band bottom its energy is below zero, so it would form until it had pushed the Fermi level back."]}, "run_times": {"this_property": ["Our DFT code, r²SCAN single point (16 atoms, 36 k-points): 9 s on 4 vCPUs (AMD EPYC).", "Our DFT code, HSE06 single point (16 atoms, 54 k-points): 75 s on 16 vCPUs (AMD EPYC).", "Our DFT code, r²SCAN single point with band energies (16 atoms, 64 k-points, bands at 4 k-points): 14 s on 4 vCPUs (AMD EPYC).", "Our DFT code, r²SCAN DFPT Γ-point phonons, permittivity and Born charges with their ground state (16 atoms, 72 k-points, 504-point k-mesh for the density and further k-points of its own for the field's response): 3.0 min on 16 vCPUs (AMD EPYC).", "pydefect, finite-size charge corrections, 14 runs: 1 to 3 s each on 4 vCPUs, summing to 28 s.", "Its runs, timed or not, include those on the perfect crystal, and any on an element, but not those behind its hull of competing phases."]}}